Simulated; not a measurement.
{"formula": "Cd2ZnSe2S", "space_group": "Cmc2_1", "property": "point defect", "of": {"defect": "Li on Zn's site"}, "method": {"name": "DD-RSH-CAM supercell at one k-point, with the atoms held where r²SCAN+rVV10 left them after a search in PBEsol, and corrected for its size", "program": "VASP 6.6.1, with our DFT code for the band gap and the permittivities, and pydefect 0.10.1 for the correction", "known_error": "Four deep acceptors' levels were 0.4 to 1.2 eV deeper than measured."}, "notes": ["Charges from +1 to −1 were calculated, in a supercell of 48 atoms whose images lie 9.8 Å apart. There, at one mean-value k-point, away from Γ, VASP relaxed ten defect structures with PBEsol, and then, with r²SCAN+rVV10, the best at each charge that the defect held. A relaxation stops, often at its first step in the second functional, once it is predicted to gain under 4 meV more in the first or 8 meV in the second, and that gain is counted. One that runs out of steps may have up to 50 meV left. The size correction (after Kumagai and Oba) uses a static permittivity of 9.2 to 9.8 by axis.", "The remaining notes are on the crystal's structure and ground state.", "The gap in r²SCAN+rVV10 is typically 20 to 30% too narrow, by our tests."], "caution": "Some of these results are doubtful; see the notes after them.", "values": {"stable_charges": null, "transition_levels": null}, "structure": {"cell": {"a": 12.505, "b": 7.166, "c": 6.708}, "sites": [["Cd", "8b", 0.1588, 0.1754, 0], ["Zn", "4a", 0, 0.3515, 0.4833], ["Se", "8b", 0.1557, 0.1793, 0.6059], ["S", "4a", 0, 0.3563, 0.1348]], "relaxed_in": "r²SCAN+rVV10", "starting_structure": "a calculated one from the Alexandria database"}, "ground_state": {"method": "r²SCAN+rVV10", "program": "our DFT code", "energy_above_hull_meV_per_atom": 22, "magnetic_order": "none"}, "notes_on_the_results": {"notes": ["VASP then ran DD-RSH-CAM on three of the defect's structures and on the perfect cell, with the atoms held. Those are the states that were stable in r²SCAN or might become so, and the hybrid hasn't tested any other charge. The valence-band top is the perfect cell's highest level, moved by r²SCAN's step from its k-point to the true top, and the gap of 2.6 eV is DD-RSH-CAM's by our DFT code. DD-RSH-CAM's share of exact exchange falls from 100% at short range to 16% at long range, which is the inverse of the crystal's electronic permittivity, and is half way between at 0.4 Å.", "Its levels in DD-RSH-CAM aren't settled, since at a charge of 0 a carrier has a wide orbital, which in so small a cell gains up to 0.3 eV too much by exchange with itself.", "Counting from the valence-band top, the study from r²SCAN+rVV10's energies, in HSE06's gap of 2.0 eV, has (0/−1) shallow, about 0.092 eV from the valence-band top by a hydrogen-like model.", "These further numbers aren't settled. By DD-RSH-CAM's own states, at +1, 0 and −1, (0/−1) lies 0.35 eV above the valence-band top. The energy of so spread a hole depends on the cell. At its one k-point, the perfect crystal's highest filled level lies 0.18 eV below the valence-band top, and the hole gains up to 0.28 eV by exchange with itself."]}, "run_times": {"this_property": ["Our DFT code, r²SCAN DFPT permittivity and Born charges with their ground state (12 atoms, 96 k-points, further k-points of its own for the field's response): 3.4 min on 4 vCPUs (Intel Xeon 6975P-C).", "Our DFT code, RPA@r²SCAN dielectric matrix at one q-point with its ground state (12 atoms, 4 k-points, 1,254 empty bands, 150 eV screening cutoff): 63 s on 16 vCPUs (AMD EPYC).", "Our DFT code, DD-RSH-CAM single point (12 atoms, 64 k-points): 3.2 min on 16 vCPUs (AMD EPYC).", "Our DFT code, r²SCAN single point, 2 runs (12 atoms): 9 s (36 k-points) and 20 s (128 k-points) on 4 vCPUs (AMD EPYC).", "Our DFT code, r²SCAN single point with band energies, 3 runs (12 atoms, 36 k-points): from 10 s (bands at 4 k-points) to 27 s (bands at 57 k-points) on 4 vCPUs (AMD EPYC), summing to 47 s.", "Our DFT code, HSE06 single point (12 atoms, 36 k-points): 69 s on 16 vCPUs (AMD EPYC).", "Our DFT code, r²SCAN single point with band energies (12 atoms, 64 k-points, bands at 4 k-points): 20 s on 4 vCPUs (AMD EPYC).", "Our DFT code, r²SCAN DFPT Γ-point phonons, permittivity and Born charges with their ground state (12 atoms, 72 k-points, 6×6×6 k-mesh for the density and further k-points of its own for the field's response): 2.7 min on 16 vCPUs (AMD EPYC).", "pydefect, finite-size charge corrections, 11 runs: 2 s each on 4 vCPUs, summing to 22 s.", "Its runs, timed or not, include those on the perfect crystal, and the semilocal search for the defect's structures."]}}